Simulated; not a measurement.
{"formula": "Ag2InGaTe4", "space_group": "I-4", "property": "electric field gradients and quadrupole couplings", "method": {"name": "r²SCAN+rVV10", "program": "dft", "known_error": "In our tests on 74 crystals, 83 quadrupole couplings of various elements lay typically 10% from the measured ones, and within 25% four times in five, though small ones can be far off."}, "notes": ["The gradients are for atoms at rest. Vzz is the tensor's principal value of largest size. A coupling is the size of eQVzz/h, for the isotope's tabulated quadrupole moment Q (Stone, IAEA, INDC(NDS)-0833, 2021). A site's number counts its element's sites in the structure's order.", "Spin–orbit coupling is left out, which can move the gradients at and beside In and Te. In our tests it moved some heavy elements' by next to nothing, and Bi's in Bi₂Se₃ by over half.", "The remaining notes are on the crystal's structure and ground state.", "r²SCAN+rVV10 puts Cu's and Ag's filled d levels too high, so such a compound's gap is typically 0.6 to 1.1 eV too narrow, and can close.", "With spin–orbit coupling a gap in r²SCAN+rVV10 is usually too narrow, so it needn't be nearer the real one than the gap without."], "values": {"sites": {"Ag1": {"Vzz_1e21_V_per_m2": 0.43, "asymmetry": 0.0}, "Ag2": {"Vzz_1e21_V_per_m2": 3.25, "asymmetry": 0.0}, "In": {"Vzz_1e21_V_per_m2": -0.7, "asymmetry": 0.0, "isotope": "115In", "quadrupole_coupling_size_MHz": 13.0, "highest_NQR_line_MHz": 2.16}, "Ga": {"Vzz_1e21_V_per_m2": 0.168, "asymmetry": 0.0, "Vzz_axis": "along c", "isotope": "69Ga", "quadrupole_coupling_size_MHz": 0.696, "highest_NQR_line_MHz": 0.348}, "Te": {"Vzz_1e21_V_per_m2": -26.9, "asymmetry": 0.77}}}, "structure": {"cell": {"a": 6.4, "c": 12.415}, "sites": [["Ag", "2a", 0, 0, 0], ["Ag", "2c", 0, 0.5, 0.25], ["In", "2b", 0, 0, 0.5], ["Ga", "2d", 0, 0.5, 0.75], ["Te", "8g", 0.2373, 0.2573, 0.8697]], "relaxed_in": "r²SCAN+rVV10", "starting_structure": "a calculated one from the Materials Project"}, "ground_state": {"method": "r²SCAN+rVV10", "program": "dft", "energy_above_hull_meV_per_atom": 2, "magnetic_order": "none"}, "notes_on_the_results": {"notes": ["By Löwdin's projections, Ga's p orbital along the axis of Vzz holds 0.62 electrons, and the two across it 0.63 each on average. These counts move charge from anions to cations, so they compare only between sites with like neighbours, and to about 0.03 electron. So small an imbalance says little about the gradient."]}, "run_times": {"this_property": ["r²SCAN+rVV10 single point with electric field gradients (8 atoms, 144 k-points): 31 s on 4 vCPUs (Intel Xeon).", "r²SCAN+rVV10 single point (8 atoms, 144 k-points): 42 s on 4 vCPUs (Intel Xeon).", "Together these used 4.9 vCPU-minutes."]}}